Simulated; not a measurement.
{"step": "SiClI2* → SiClI* + I*", "face": "δ-Ni₂Si(100)", "about": "Part of a network of reactions for the thermal atomic layer deposition of Ni2Si on itself. The slab was cut from the crystal at rev-vdW-DF2's lattice (a = 5.016, b = 3.715, c = 7.040 Å), and is 6.9 Å thick, with its lowest 44% of atoms held and Ni outermost. In rev-vdW-DF2 it had the lowest surface energy, by only 1 to 3%, of 57 endings of 9 low-index faces that aren't polar, each in its smallest cell, at chemical potentials midway between those of the film's equilibria with its two neighbouring solids. In rev-vdW-DF2's tests of this slab with Cl, CO and an adatom, a finer k-mesh than the energies' moved an energy of adsorption by up to 0.007 eV (0.5%), a wider cell (where the site was the same) by 0.009 eV (0.7%), and more held layers by 0.07 eV (5.0%), where the percentages are of those energies' mean size. The film is taken to be this form of the crystal, though it may grow in another, or be amorphous.", "method": "Plane-wave PAW DFT in our DFT code. rev-vdW-DF2 made the structures and vibrations, from starts that learned potentials proposed, and r²SCAN+rVV10, optB88-vdW and RPBE are single points on those structures. optB88-vdW is close kin to rev-vdW-DF2, so their agreement shows little, and RPBE has no dispersion, so it binds large fragments too weakly. A star marks what is adsorbed. Each fragment is alone in its cell on a clean face, where a film that grows is crowded and rough. Energies are electronic, with no zero-point energy unless they say so. The slab is Ni48Si24, with its lowest 32 atoms held, in a cell of 1.05 nm² by 22.5 Å, with a dipole correction. Its k-mesh is 2×2 shifted for structures and 3×3 for energies, which are extrapolated from a Gaussian smearing of 0.2 eV. Each energy had a search for lower electronic states. rev-vdW-DF2's also tested for a magnet, and the other methods have spin only where it found one. Wavenumbers are with the slab held still, so by the reduced mass the stretch of a bond to one of its atoms is too low, by up to about half where that atom is much the lighter. Reactants and products are each at their lowest found, and apart, from runs that aren't among those timed here. Atoms count as bonded within 1.22 times the sum of their covalent radii plus 0.1 Å, and hollows of different stacking aren't told apart.", "search": "The learned potential PET-MAD began 18 scans and 40 guesses with the bonds half made, and refined the lowest, which it also tried at 24 other places. Another learned potential climbed from 32 copies of the lowest tops. A second search began from a low pose of SiClI2* that DFT had relaxed, and DFT also tried pulling that apart. DFT tried 3 of the lowest paths, and a lower one may exist. Moves between sites and conformers are taken to be faster than the step. One calculator jumped between all these structures, which is the likely cause of any warning on its trajectory's energy.", "known_errors": ["Against 15 barriers of small molecules on Ru, Rh, Ir and NiAl, derived from measurements (three are those of functionals that match molecular beams, one of them RPBE), the mean absolute error was 0.41 eV (46% of the mean size) in rev-vdW-DF2, 0.50 (55%) in r²SCAN+rVV10, 0.35 (39%) in optB88-vdW and 0.16 (18%) in RPBE. On average rev-vdW-DF2 put the 7 from the gas 0.56 eV (77%) too low, the 5 splittings on the surface 0.29 eV (31%) too low and the 3 recombinations 0.28 eV (22%) too high. In rev-vdW-DF2, 29 differences between them of over 0.2 eV (0.87 on average) were 58% off, and 86% had the right sign. So rev-vdW-DF2 missed our pass mark (0.2 eV and 25%, with differences under 50% off and 85% right in sign). RPBE met it. Trends between faces are barely tested. No measured case had a halogen, a precursor or a large ligand, or was on Mo or a silicide.", "A random 162 steps were searched again on PET-MAD alone, about three times as hard and from another seed. In rev-vdW-DF2 its top was over 0.1 eV lower (about 14% of a typical barrier) in 24, and that much higher in 11. Only 10 of the lower ones were converged saddles that lead to the products, and those were at most 0.5 eV lower.", "As a test of the program alone, VASP made r²SCAN+rVV10 single points on the same structures for 1099 steps of smaller fragments without spin. Its barriers differed from our DFT code's by a mean 0.004 eV (0.6% of their mean size), and by at most 0.03."], "outcome": "In DFT a rough band between a minimum of the reactants and one of the products showed no saddle above both, so the top is the highest minimum on it.", "top_above_the_reactants_eV": {"rev-vdW-DF2": 0.07, "r²SCAN+rVV10": 0.03, "optB88-vdW": 0.1, "RPBE": -0.02, "range": "0.12 eV, of values near zero (0.07 eV without RPBE)"}, "rates": {"about": "By transition-state theory, at kT/h over the highest in free energy of the top and the two sides, with no tunnelling, diffusion or count of equivalent paths. Where two fragments meet, a constant is per site, and is to be multiplied by both coverages. The adsorbate's atoms vibrate harmonically on a rigid slab, with imaginary modes and those under 50 cm⁻¹ raised to that, which understates the entropy of what is loosely bound.", "°C": [200, 300, 400], "forward": {"rev-vdW-DF2_zero_point_change_to_the_top_eV": 0.0, "rev-vdW-DF2_prefactor_over_the_top_at_300_°C_per_s": "1.4e+13", "log10_rate_constant_per_s": {"rev-vdW-DF2": [12.3, 12.5, 12.7], "r²SCAN+rVV10": [12.8, 12.9, 13.0], "optB88-vdW": [12.0, 12.3, 12.5], "RPBE": [13.0, 13.1, 13.1], "range": [1.0, 0.8, 0.6], "range_without_RPBE": [0.8, 0.6, 0.5]}}, "backward": {"rev-vdW-DF2_zero_point_change_to_the_top_eV": 0.0, "rev-vdW-DF2_prefactor_over_the_top_at_300_°C_per_s": "7.9e+12", "log10_rate_constant_per_s": {"rev-vdW-DF2": [5.4, 6.8, 7.8], "r²SCAN+rVV10": [4.3, 5.8, 7.0], "optB88-vdW": [6.1, 7.4, 8.3], "RPBE": [5.8, 7.1, 8.0], "range": [1.8, 1.6, 1.3], "range_without_RPBE": [1.8, 1.6, 1.3]}}}, "in_rev-vdW-DF2": {"apart": {"SiClI2*": "Si to 2 Ni; I to 2 Ni; I to 1 Ni", "SiClI*": "Si to 3 Ni and 1 Si; I to 2 Ni", "I*": "I to 2 Ni"}, "along_the_path": {"before": {"eV_against_the_top_on_the_structures_mesh": 0.0, "parting_Si2–I4_Å": 2.81, "bonded": "Si to 2 Ni; I to 2 Ni; I to 1 Ni"}, "top": {"eV_against_the_top_on_the_structures_mesh": 0.0, "parting_Si2–I4_Å": 2.81, "bonded": "Si to 2 Ni; I to 2 Ni; I to 1 Ni"}, "after": {"eV_against_the_top_on_the_structures_mesh": -0.1, "parting_Si2–I4_Å": 3.53, "bonded": "Si to 2 Ni; I to 2 Ni; I to 1 Ni and 1 Si"}}, "at_the_top": {"bonds_to_the_slab_Å": {"Si2–Ni(s)": [2.21, 2.31], "I3–Ni(s)": [2.6, 2.67], "I4–Ni(s)": [2.54]}, "own_bonds_Å": {"Cl1–Si2": 2.08, "Si2–I3": 2.72, "Si2–I4": 2.81}, "bader_charge_e": 0.01, "bader_charges_e": {"Cl1": -0.72, "Si2": 1.22, "I3": -0.22, "I4": -0.27}, "work_function_eV": {"clean": 4.95, "with_it": 4.95}, "d_band_centre_of_the_bonded_atoms_when_clean_eV": -1.48, "largest_move_of_a_slab_atom_Å": 0.45, "wavenumbers_cm-1": "13 31 52 65 90 95 105 116 154 222 272 518", "structure_Å": "Cl1 0.00 0.00 3.16; Si2 -0.19 -1.26 1.51; I3 1.68 -3.16 2.01; I4 -2.31 -2.81 2.52; Ni(s) -0.06 -0.38 -0.51; Ni(s) -1.79 -2.17 0.12; Ni(s) 2.63 -2.87 -0.47; Ni(s) 0.88 -4.66 0.04"}}, "notes": ["Another path has a saddle in rev-vdW-DF2, at +0.26 eV from this top."], "doubts": ["Some of these results are doubtful; see the notes after them."], "notes_on_the_results": {"doubts": ["SiClI2* is 0.31 eV higher in rev-vdW-DF2 in the lowest pose found with no bond past the usual limit."]}, "run_times": ["a search for a fragment's poses with the learned potential PET-MAD (76 atoms): 435 s on 16 vCPUs (AMD EPYC).", "a search for a step's saddles with the learned potential PET-MAD, 2 runs (76 atoms): 438 to 468 s each on 16 vCPUs (AMD EPYC).", "rev-vdW-DF2 search for a saddle and its ends in our DFT code, with the learned potential PET-MAD choosing the steps, 3 runs (76 atoms): 782 to 3,574 s each on 16 vCPUs (Intel Xeon).", "rev-vdW-DF2 relaxation of a slab in our DFT code (72 atoms): 23 s on 16 vCPUs (AMD EPYC).", "rev-vdW-DF2 single point on a slab in our DFT code, with a search for lower electronic states, 3 runs (72 to 76 atoms): 21 to 789 s each on 16 vCPUs (AMD EPYC, Intel Xeon).", "r²SCAN+rVV10 single point on a slab in our DFT code, with a search for lower electronic states, 2 runs (72 to 76 atoms): 89 to 128 s each on 16 vCPUs (AMD EPYC).", "optB88-vdW single point on a slab in our DFT code, with a search for lower electronic states, 2 runs (72 to 76 atoms): 32 to 40 s each on 16 vCPUs (AMD EPYC).", "RPBE single point on a slab in our DFT code, with a search for lower electronic states, 2 runs (72 to 76 atoms): 26 to 68 s each on 16 vCPUs (AMD EPYC, Intel Xeon).", "searches for saddles and their ends with a learned potential, and not DFT (76 atoms): 11 s on one shared H100.", "rev-vdW-DF2 force constants of an adsorbate by finite differences in our DFT code (76 atoms): 472 s on 16 vCPUs (Intel Xeon)."]}